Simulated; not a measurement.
{"formula": "CsTiSnBr6", "space_group": "C2", "property": "refractive index and optical absorption", "method": {"name": "r²SCAN+U+rVV10 by independent particles, moved to HSE06's gap, without excitons, local fields, phonons or spin–orbit coupling", "program": "dft", "known_error": "We have no test on magnets, and in our tests on 54 other crystals with direct gaps over 1.2 eV, it missed the refractive index measured below the gap by 3% on average."}, "notes": ["In a magnet one shift for all transitions is crude, and those within an ion's own shell, which colour many such crystals, are missing.", "The onsets share the error of HSE06's gap. In our tests on 44 magnetic insulators of 3d metals, HSE06 missed the measured gap, mostly an edge of absorption, by 0.7 eV on average, and was usually too wide.", "Coordinates of k are in the reciprocal axes of the conventional cell.", "The remaining notes are on the crystal's structure and ground state.", "In our tests on five chlorides and bromides, the gap in r²SCAN with a U was up to 1.5 eV too narrow.", "r²SCAN+U+rVV10 can choose the wrong magnetic order, or give one to a crystal that really has none.", "A U can give moments to a compound with one d electron that really has none, as it does the metal SrVO₃, and VO₂, whose ions really pair.", "With a U, an order of the d orbitals can distort a crystal far more than it really does."], "caution": "The crystal's structure or ground state is in some doubt; see the notes after the results.", "structure": {"cell": {"a": 7.874, "b": 11.616, "c": 7.438, "beta": 93.09}, "sites": [["Cs", "2a", 0, 0, 0], ["Ti", "2b", 0, 0.3382, 0.5], ["Sn", "2b", 0, 0.6926, 0.5], ["Br", "4c", 0.1456, 0.5048, 0.6923], ["Br", "4c", 0.1854, 0.1917, 0.6979], ["Br", "4c", 0.2246, 0.3291, 0.265]], "relaxed_in": "r²SCAN+U+rVV10 (U = 1.4 eV on Ti)", "starting_structure": "a calculated one from the Alexandria database"}, "values": {"refractive_index_at_long_wavelengths": 1.94, "electronic_permittivity": 3.75, "refractive_index_at_589_nm": 2.05, "refractive_index_at_589_nm_by_polarisation": {"nearly perpendicular to the ab plane": 1.94, "along b": 1.98, "at 7° from a": 2.22}, "birefringence_at_long_wavelengths": 0.164, "birefringence_at_589_nm": 0.28, "abbe_number": null, "onset_of_direct_absorption_at_1_per_μm_eV": 2.52, "onset_above_band_gap_eV": 0.01, "onset_of_direct_absorption_at_10_per_μm_eV": 3.5, "direct_absorption_at_589_nm_per_μm": 0, "efficiency_of_an_ideal_solar_cell_0.5_μm_thick_by_direct_absorption_percent": 11.4}, "ground_state": {"method": "r²SCAN+U+rVV10", "program": "dft", "energy_above_hull_meV_per_atom": 66, "magnetic_order": "ferromagnetic", "kind_of_order_is_decided_in_this_method": false}, "notes_on_the_results": {"notes": ["Every transition is moved up by 0.84 eV, which makes the least direct gap 2.52 eV, as in HSE06. That is also its band gap, to within 0.02 eV.", "The transition across r²SCAN+U+rVV10's least direct gap, at the zone-boundary point k = (0.5, 0.5, 0), is weak: its Kane energy 2|p|²/m is 0.17 eV, as a mean over polarisations. The first transition at that point whose mean Kane energy is 1 eV or more lies 2.06 eV higher.", "Some polarisation reaches 1 per μm at 2.52 eV, and at 3.85 eV all of them do, a spread of 1.33 eV. The first polarisation lies at 4° from a and the last nearly perpendicular to the ab plane, 89° apart. In between, the strongest absorption falls back to 1.2 per μm, at 2.88 eV.", "Up to 10 eV, the mean ε₂, smoothed by 0.1 eV, has 5 peaks, of which the lowest in energy and the most prominent are 0.69 at 2.6 eV, 1.0 at 3.6 eV, 4.6 at 5.9 eV and 4.7 at 6.8 eV.", "The mean index rises by 0.2961 from 656 to 486 nm, for an Abbe number of 3.6, which doesn't count, since the crystal absorbs at or near those wavelengths.", "Sunlight (AM1.5G) offers 6.0 mA/cm² above the band gap of 2.51 eV, of which a film 500 nm thick on a mirror, with no reflection at its front, absorbs 5.6. With only the radiative loss of a perfect absorber with that gap, a film's efficiency would be 11.4%.", "The remaining notes are on the crystal's structure and ground state.", "The crystal's relaxation moved far from the starting structure.", "The crystal's relaxation began in space group P312 with 9 atoms in the primitive cell, and didn't keep that symmetry.", "The magnetic order is undecided, since the lowest states are too close to rank with confidence. The spins lie 7.0 Å or more apart and hardly couple, so they would be paramagnetic at all but the lowest temperatures."]}, "run_times": {"this_property": ["HSE06 single point with band energies (9 atoms, 3×3×3 k-mesh, bands at 7 k-points, spin-polarised): 62 s on 16 vCPUs (Intel Xeon).", "r²SCAN+U+rVV10 single point with independent-particle optics (9 atoms, 128 k-points, 64-point k-mesh for the optics, 102 bands, k·p interpolation between the k-points, spin-polarised): 1.9 min on 16 vCPUs (Intel Xeon).", "r²SCAN+U+rVV10 single point with independent-particle optics (9 atoms, 128 k-points, 1 k-point for the optics, 25 empty bands, spin-polarised): 78 s on 16 vCPUs (Intel Xeon).", "Together these used 68 vCPU-minutes."]}}